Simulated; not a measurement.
{"formula": "Li2IrAgH6", "space_group": "P-3m1", "property": "refractive index and optical absorption", "method": {"name": "r²SCAN by independent particles, moved to HSE06's gap, without excitons, local fields, phonons or spin–orbit coupling", "program": "dft", "known_error": "In our tests on 54 crystals with direct gaps over 1.2 eV, it missed the refractive index measured below the gap by 3% on average, while Abbe numbers were about a quarter too high, and absorption near the edge was often only half the measured."}, "notes": ["If p, d or f levels of Ir form a band edge, spin–orbit coupling mixes them, which can brighten a weak or forbidden transition, though not one that parity forbids, and can shrink the spread between polarisations.", "If this gap lies between the filled and the empty d levels of Ir, excitations within that shell can absorb light far below it.", "The onsets share the error of HSE06's gap. In our tests on nine compounds of Pd, Pt or Ir without moments, none an oxide, fluoride or chloride, HSE06 missed the measured gap by 0.3 eV on average, either way.", "The remaining notes are on the crystal's structure and ground state.", "The gap in r²SCAN is typically 20 to 30% too narrow, by our tests.", "With spin–orbit coupling a gap in r²SCAN is usually too narrow, so it needn't be nearer the real one than the gap without."], "values": {"refractive_index_at_long_wavelengths": 1.98, "electronic_permittivity": 3.93, "refractive_index_at_589_nm": 2.04, "refractive_index_at_589_nm_by_polarisation": {"across c": 1.98, "along c": 2.15}, "birefringence_at_long_wavelengths": 0.151, "birefringence_at_589_nm": 0.169, "abbe_number": 24, "onset_of_direct_absorption_at_1_per_μm_eV": 3.82, "onset_above_band_gap_eV": 0.78, "onset_of_direct_absorption_at_10_per_μm_eV": 4.81, "direct_absorption_at_589_nm_per_μm": 0, "efficiency_of_an_ideal_solar_cell_0.5_μm_thick_by_direct_absorption_percent": 0.2}, "structure": {"cell": {"a": 4.78, "c": 5.417}, "sites": [["Li", "2d", "1/3", "2/3", 0.0956], ["Ir", "1a", 0, 0, 0], ["Ag", "1b", 0, 0, 0.5], ["H", "6i", 0.1645, 0.8355, 0.8225]], "relaxed_in": "r²SCAN", "starting_structure": "a calculated one from the Alexandria database"}, "ground_state": {"method": "r²SCAN", "program": "dft", "energy_above_hull_meV_per_atom": 41, "magnetic_order": "none"}, "notes_on_the_results": {"notes": ["Every transition is moved up by 0.83 eV, which makes the least direct gap 3.77 eV, as in HSE06. The band gap in HSE06 is 3.05 eV, and without phonons nothing is absorbed between the two.", "The transition across r²SCAN's least direct gap, at L, is weak: its Kane energy 2|p|²/m is 0.40 eV, as a mean over polarisations (0.61 across c and 0.00 along c). The first transition at that point whose mean Kane energy is 1 eV or more lies 1.02 eV higher.", "Some polarisation reaches 1 per μm at 3.79 eV, and at 4.56 eV all of them do, a spread of 0.77 eV. By axis, it is first reached at 3.79 eV across c and 4.56 eV along c.", "Up to 11 eV, the mean ε₂, smoothed by 0.1 eV, has peaks of 4.3 at 5.8 eV, 5.7 at 8.1 eV and 4.3 at 9.8 eV.", "Sunlight (AM1.5G) offers 1.6 mA/cm² above the band gap of 3.05 eV, of which a film 500 nm thick on a mirror, with no reflection at its front, absorbs 0.1 by direct transitions. With only the radiative loss of a perfect absorber with that gap, a film's efficiency would be 0.2%. With so indirect a gap a real film also absorbs with a phonon's help, as silicon does, and could be far more efficient.", "Spin–orbit coupling, which is left out, narrows the band gap by 0.20 eV, but hardly changes the least direct one."]}, "run_times": {"this_property": ["HSE06 single point with band energies (10 atoms, 5×5×5 k-mesh, bands at 2 k-points): 17 s on 16 vCPUs (Intel Xeon).", "r²SCAN single point with independent-particle optics (10 atoms, 144 k-points, 55 bands, k·p interpolation between the k-points): 32 s on 4 vCPUs (Intel Xeon).", "r²SCAN single point with independent-particle optics (10 atoms, 144 k-points, 1 k-point for the optics, 21 empty bands): 8 s on 4 vCPUs (Intel Xeon).", "Together these used 7.2 vCPU-minutes."]}}